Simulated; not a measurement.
{"formula": "La4Bi2PTe", "space_group": "P2/m", "property": "relaxed structure and formation energy", "method": {"name": "r²SCAN+rVV10", "program": "dft"}, "notes": ["A learned potential took the relaxation's first steps, and DFT finished it. No distortion of lower symmetry was looked for, except any that an order of spins or orbitals brings, so the crystal may be unstable against one.", "The values with spin–orbit coupling rest on a further run, with no atom moved. All the others leave it out.", "The hull is built from a list of measured and predicted phases of these elements, in the same method. Most of those were relaxed by a learned potential and then loosely by DFT, which in a few left the potential's cell as it was.", "Without spin–orbit coupling, which lowers free atoms of Tl, Pb, Bi and Po, the cohesive energy is too high.", "The states at the Fermi level are averaged over about 0.1 eV.", "A label such as La1 counts that element's sites, in the structure's order.", "The formation energy is relative to double hcp La, rhombohedral Bi, black P (measured enthalpies usually start from red P or else from white P, which lies higher) and trigonal Te.", "Our list of phases has no other structure of this formula, so none was compared."], "structure": {"cell": {"a": 7.866, "b": 4.542, "c": 7.911, "beta": 109.33}, "sites": [["La", "2m", 0.2669, 0, 0.7684], ["La", "2n", 0.2586, 0.5, 0.2383], ["Bi", "1a", 0, 0, 0], ["Bi", "1f", 0, 0.5, 0.5], ["P", "1e", 0.5, 0.5, 0], ["Te", "1g", 0.5, 0, 0.5]], "relaxed_in": "r²SCAN+rVV10", "before_relaxation": {"source": "a calculated one from the Alexandria database", "space_group": "P2/m", "cell": {"a": 7.898, "b": 4.555, "c": 7.936, "beta": 109.28}, "sites": [["La", "2m", 0.2689, 0, 0.7695], ["La", "2n", 0.2603, 0.5, 0.2381], ["Bi", "1a", 0, 0, 0], ["Bi", "1f", 0, 0.5, 0.5], ["P", "1e", 0.5, 0.5, 0], ["Te", "1g", 0.5, 0, 0.5]]}}, "values": {"formation_energy_eV_per_atom": -1.56, "energy_above_hull_meV_per_atom": 51, "cohesive_energy_eV_per_atom": 5.07, "band_gap_eV": 0.0, "states_at_fermi_level_per_eV_per_atom": 0.31, "unenhanced_sommerfeld_coefficient_mJ_per_K2_per_mol_of_atoms": 0.73, "density_g_per_cm3": 7.05, "volume_Å3_per_atom": 33.34, "magnetic_order": "none", "formation_energy_with_spin_orbit_eV_per_atom": -1.554, "band_gap_with_spin_orbit_eV": 0.0, "states_at_fermi_level_with_spin_orbit_per_eV_per_atom": 0.32, "dimensions_of_bonding": 3, "is_polar": false, "nearest_neighbours_Å": {"La–P": 3.09, "La–Bi": 3.21, "La–Te": 3.23}, "neighbours": {"La1": "2 P at 3.11 Å, 3 Bi (1 at 3.21 and 2 at 3.33 Å) and 1 Te at 3.23 Å", "La2": "1 P at 3.09 Å, 3 Bi (2 at 3.21 and 1 at 3.35 Å) and 2 Te at 3.23 Å", "Bi1": "6 La at 3.21 Å [octahedron, angles 86 to 94°]", "Bi2": "6 La (4 at 3.33 and 2 at 3.35 Å) [octahedron, angles 86 to 94°]", "P": "6 La (2 at 3.09 and 4 at 3.11 Å) [PLa₆ octahedron, angles 86 to 94°]", "Te": "6 La at 3.23 Å [TeLa₆ octahedron, angles 85 to 95°]"}, "lowest_mixture_of_other_formulas": [{"formula": "La6Bi5Te", "space_group": "C2/m", "share_of_atoms": 0.6, "formation_energy_eV_per_atom": -1.417, "structure_is_from": "Alexandria"}, {"formula": "La3P2Te", "space_group": "P-3m1", "share_of_atoms": 0.3, "formation_energy_eV_per_atom": -1.9, "structure_is_from": "OQMD"}, {"formula": "La2PTe", "space_group": "R-3m", "share_of_atoms": 0.1, "formation_energy_eV_per_atom": -1.913, "structure_is_from": "Alexandria"}], "energy_above_that_mixture_meV_per_atom": 51}, "notes_on_the_results": {"notes": ["Through its 2 P and 1 Te, La1 shares edges with 3 La, and corners with 9 La (La–P/Te–La 90 to 180°). Through its 1 P and 2 Te, La2 shares edges with 3 La, and corners with 9 La (La–P/Te–La 89 to 180°). That count leaves out Bi.", "No lower state came from starting with parallel spins. The first, coarse run had moments, which died in the relaxation."], "on_the_method": {"known_error": "On compounds with a large volume per atom in our tests, it missed measured formation enthalpies by 0.06 eV per atom and volumes by 1.7% on average. Its competing phases and elements may have used any of our builds. Put on one zero, their energies agreed within 0.13 meV per atom in nine of ten, but about one magnetic run in fifty ended in another state."}}, "run_times": {"relaxation_and_ground_state": ["The learned potential PET-MAD, first guess at the structure, which DFT may not use (8 atoms): 9 s on 4 vCPUs (AMD EPYC).", "r²SCAN+rVV10 single point, 2 runs (8 atoms): 10 s (120 k-points, light settings) and 16 s (32 k-points, spin-polarised) on 4 vCPUs (AMD EPYC).", "r²SCAN+rVV10 single point, 3 runs (8 atoms): from 8 s (120 k-points, spin-polarised, light settings) to 13 s (336 k-points) on 16 vCPUs (AMD EPYC), summing to 29 s.", "r²SCAN+rVV10 relaxation, 2 runs (8 atoms, 128 k-points, spin-polarised, 5 steps): 18 to 20 s each on 16 vCPUs (AMD EPYC).", "r²SCAN+rVV10 single point with band energies (8 atoms, 168 k-points, bands at 249 k-points): 18 s on 16 vCPUs (AMD EPYC).", "r²SCAN+rVV10 single point with density of states (8 atoms, 80 k-points, 640-point k-mesh for the density of states): 12 s on 16 vCPUs (AMD EPYC).", "r²SCAN+rVV10+SOC single point with density of states (8 atoms, 80 k-points, 640-point k-mesh for the density of states): 54 s on 16 vCPUs (AMD EPYC).", "Together these used 43 vCPU-minutes."]}}